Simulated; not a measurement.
{"formula": "NiPt2", "space_group": "I4/mmm", "property": "electric field gradients and quadrupole couplings", "method": {"name": "r²SCAN", "program": "our DFT code", "known_error": "These runs use our DFT code's usual PAW data, as the ground state did."}, "notes": ["The gradients are for atoms at rest. Vzz is the tensor's principal value of largest size. A coupling is the size of eQVzz/h, for the isotope's tabulated quadrupole moment Q (Stone, IAEA, INDC(NDS)-0833, 2021).", "Spin–orbit coupling is left out, which can move the gradients at and beside Pt. In our tests it moved some heavy elements' by next to nothing, and Bi's in Bi₂Se₃ by over half.", "We haven't compared a gradient at Pt with measurement, so the known error doesn't cover it.", "The gradients are those of the magnetic state, whose order, uneven filling of the orbitals or slight distortion can give a site a gradient or an asymmetry that the structure's symmetry forbids. Where it makes a site's atoms differ, the largest is given. An NQR line leaves out the hyperfine field of that order, which would split it.", "The remaining notes are on the crystal's structure and ground state.", "r²SCAN can give a metal moments that are too large, or that the real one lacks, and can choose the wrong order."], "caution": "Some of these results are doubtful; see the notes after them.", "structure": {"cell": {"a": 2.738, "c": 11.101}, "sites": [["Ni", "2a", 0, 0, 0], ["Pt", "4e", 0, 0, 0.3438]], "relaxed_in": "r²SCAN", "starting_structure": "a calculated one from the Alexandria database"}, "values": {"sites": {"Ni": {"Vzz_1e21_V_per_m2": 4.43, "asymmetry": 0.0, "isotope": "61Ni", "quadrupole_coupling_size_MHz": 17.3, "highest_NQR_line_MHz": 8.67}, "Pt": {"Vzz_1e21_V_per_m2": 2.21, "asymmetry": 0.0, "Vzz_axis": "along c"}}}, "ground_state": {"method": "r²SCAN", "program": "our DFT code", "energy_above_hull_meV_per_atom": 0, "magnetic_order": "ferromagnetic"}, "notes_on_the_results": {"notes": ["By Löwdin's projections in our DFT code, Pt's d orbitals hold 9.01 electrons, and dxy + dx²−y² − (dxz + dyz)/2 − dz² is −0.07, with z along the axis of Vzz. These counts move charge from anions to cations, so they compare only between sites with like neighbours, and to about 0.03 electron. A positive imbalance makes Vzz more positive, but uneven p orbitals, which aren't counted, often outweigh it.", "The gradient at Pt is what is left of large parts that cancel.", "The gradient at Ni is less sure than the known error says. In our repeats of gradients over 0.3 × 10²¹ V/m² that passed our other checks, our DFT code's and VASP's sizes differed by over a quarter at 17 of 48 sites of Ni, against 4% of the sites of most other elements.", "At Ni, a coarser mesh of k-points may change the gradient by up to a quarter, or by 0.04 × 10²¹ V/m² where it is small."]}, "run_times": {"this_property": ["Our DFT code, r²SCAN single point with electric field gradients (3 atoms, 24,696 k-points, spin-polarised): 82 s on 16 vCPUs (Intel Xeon).", "Our DFT code, r²SCAN single point with electric field gradients on a coarser k-mesh as a check (3 atoms, 9,000 k-points, spin-polarised): 83 s on 4 vCPUs (Intel Xeon).", "Our DFT code, r²SCAN single point (3 atoms, 6,272 k-points, spin-polarised): 49 s on 4 vCPUs (AMD EPYC).", "Together these used 31 vCPU-minutes."]}}